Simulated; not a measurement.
{"formula": "MoTe2", "space_group": "R3m", "property": "point defect", "of": {"defect": "interstitial Te"}, "method": {"name": "HSE06 supercell at one k-point, with the atoms held where r²SCAN+rVV10 left them after a search in PBEsol, and corrected for its size", "program": "VASP 6.6.1, with our DFT code for the band gap and the permittivities, and pydefect 0.10.1 for the correction", "known_error": "This sort of defect wasn't checked systematically, but donors' levels deeper than 0.1 eV were 0.3 eV from measured ones on average, and anion vacancies' 0.5 eV."}, "notes": ["Charges from +2 to −2 were calculated, in a supercell of 48 atoms whose images lie 10.8 Å apart. There, at one mean-value k-point, away from Γ, VASP relaxed 23 defect structures with PBEsol, and then, with r²SCAN+rVV10, the best at each charge that the defect held. A relaxation stops, often at its first step in the second functional, once it is predicted to gain under 4 meV more in the first or 8 meV in the second, and that gain is counted. One that runs out of steps may have up to 50 meV left. The size correction (after Kumagai and Oba) uses a static permittivity of 9 to 20 by axis.", "Each charge's spin was chosen in PBEsol, at a k-point that splits degenerate levels, so a higher one may be the true one. Only its likeliest places were calculated, so a lower one may have been missed. Only the nearest neighbours are listed, so longer bonds may be left out.", "The remaining notes are on the crystal's structure and ground state.", "Without spin–orbit coupling, a narrow gap in r²SCAN+rVV10 of a compound of Sb, Te, Hg or Tl can be too wide as well as too narrow."], "caution": "Some of these results are doubtful; see the notes after them.", "values": {"host_band_gap_eV": 1.25, "stable_charges": null, "transition_levels": [{"charges": "+1/0", "above_valence_band_eV": null, "below_conduction_band_eV": null}, {"charges": "0/-1", "above_valence_band_eV": 0.89, "below_conduction_band_eV": 0.36}]}, "structure": {"cell": {"a": 3.546, "c": 21.336}, "sites": [["Mo", "3a", 0, 0, 0], ["Te", "3a", 0, 0, 0.2494], ["Te", "3a", 0, 0, 0.4174]], "relaxed_in": "r²SCAN+rVV10", "starting_structure": "a calculated one from the Alexandria database"}, "ground_state": {"method": "r²SCAN+rVV10", "program": "our DFT code", "energy_above_hull_meV_per_atom": 0, "magnetic_order": "none"}, "notes_on_the_results": {"notes": ["VASP then ran HSE06 on five of the defect's structures and on the perfect cell, with the atoms held. Those are the states that were stable in r²SCAN or might become so, and the hybrid hasn't tested any other charge. The valence-band top is the perfect cell's highest level, moved by r²SCAN's step from its k-point to the true top, and the gap of 1.2 eV is HSE06's by our DFT code. These values leave out spin–orbit coupling, which narrows the ground state's gap by 0.02 eV.", "A carrier is widely spread in the hybrid. In so small a cell its exchange with itself and the size correction then make its level too deep, so that isn't settled.", "As the Fermi level rises through the gap, the defect's charge seems to go from +1 to 0, then −1. (+1/0) isn't settled, and came out 0.27 eV above the valence-band top and 0.97 eV below the conduction-band bottom. (0/−1) lies 0.89 eV above the valence-band top and 0.36 eV below the conduction-band bottom.", "Counting from the valence-band top, the study from r²SCAN+rVV10's energies, in the same gap, has (+2/0) at 0.17 eV; (0/−1) at 1.09 eV.", "At a charge of −1, with one unpaired electron and 58% of the atoms' spin on two Mo, it has 3 Te at 2.68 to 3.26 Å, and 2 Te atoms have moved 0.7 Å away from it. At a charge of 0, it has 2 Te at 2.67 Å. At a charge of +1, with one unpaired electron and 59% of the atoms' spin on four Mo and one Te, it has 4 Te at 2.67 to 3.25 Å.", "At a charge of +1 a carrier has a wide orbital, which in so small a cell gains up to 0.11 eV too much by exchange with itself, so it may be bound that much less."]}, "run_times": {"this_property": ["Our DFT code, r²SCAN single point, 2 runs (3 atoms): 6 s (196 k-points) and 7 s (578 k-points) on 4 vCPUs (AMD EPYC).", "Our DFT code, r²SCAN single point with band energies, 3 runs (3 atoms): from 7 s (196 k-points, bands at 95 k-points) to 7 s (256 k-points, bands at 4 k-points) on 4 vCPUs (AMD EPYC), summing to 21 s.", "Our DFT code, HSE06 single point with band energies (3 atoms, 256 k-points, bands at 4 k-points): 49 s on 16 vCPUs (AMD EPYC).", "Our DFT code, r²SCAN DFPT Γ-point phonons, permittivity and Born charges with their ground state (3 atoms, 338 k-points, further k-points of its own for the field's response): 42 s on 4 vCPUs (AMD EPYC).", "pydefect, finite-size charge corrections, 24 runs: 2 to 3 s each on 4 vCPUs, summing to 65 s.", "Its runs, timed or not, include those on the perfect crystal, and the semilocal search for the defect's structures."]}}